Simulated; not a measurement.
{"formula": "Pd5AuBi", "space_group": "P4/mmm", "property": "plasma frequency and Fermi velocity", "method": {"name": "r²SCAN", "program": "The DFT code and BoltzTraP2 26.3.1", "known_error": "In our tests on 28 metals, its plasma frequencies missed the measured ones by 13% in the median and were mostly too high, most of all in the magnets Fe and FeSn, at 1.7 and 2.6 times the measured."}, "notes": ["BoltzTraP2 interpolated the bands from 168 irreducible k-points. The sums over the Fermi surface are at 300 K, without spin–orbit coupling. The plasma frequency is Drude's, unscreened. All electrons are taken to have one mean free path λ, which isn't calculated. Correlations that make electrons heavier are left out."], "values": {"plasma_frequency_eV": 5.37, "rms_fermi_velocity_1e5_m_per_s": 5.93, "resistivity_times_mean_free_path_1e-16_ohm_m2": 11.7, "lowest_plasma_frequency_eV": 5.06, "highest_plasma_frequency_eV": 5.95, "resistivity_times_mean_free_path_along_best_axis_1e-16_ohm_m2": 10.1, "resistivity_times_mean_free_path_along_worst_axis_1e-16_ohm_m2": 12.7}, "structure": {"cell": {"a": 3.979, "c": 7.803}, "sites": [["Pd", "1a", 0, 0, 0], ["Pd", "4i", 0, 0.5, 0.2565], ["Au", "1c", 0.5, 0.5, 0], ["Bi", "1b", 0, 0, 0.5]], "relaxed_in": "r²SCAN", "starting_structure": "a calculated one from the Alexandria database"}, "ground_state": {"method": "r²SCAN", "program": "dft", "energy_above_hull_meV_per_atom": 57, "magnetic_order": "none"}, "notes_on_the_results": {"notes": ["The plasma frequency is 5.06 eV in the ab plane and 5.95 along c, with a root mean square of 5.37. On their own k-mesh, these sums have 0.55 states per eV and atom at the Fermi level.", "The resistivity times λ is 12.7 × 10⁻¹⁶ Ω m² in the ab plane and 10.1 along c, with a harmonic mean of 11.7."]}, "run_times": {"this_property": ["r²SCAN single point with band energies, 2 runs (7 atoms, 384 k-points): 21 s (bands at 72 k-points) and 24 s (bands at 168 k-points) on 4 vCPUs (AMD EPYC).", "r²SCAN single point with band energies (7 atoms, 384 k-points, bands at 320 k-points): 10 s on 16 vCPUs (AMD EPYC).", "BoltzTraP2, band interpolation and Boltzmann transport, 2 runs (7 atoms, 6 bands): 8 s (72 irreducible k-points) and 9 s (168 irreducible k-points) on 4 vCPUs (Intel Xeon).", "Together these used 6.8 vCPU-minutes."]}}